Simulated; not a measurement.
{"step": "WBr5* + SiH3* → WBr4* + SiH3Br*", "face": "tetragonal WSi₂(112)", "about": "Part of a network of reactions for the thermal atomic layer deposition of WSi2 on itself. The slab was cut from the crystal at rev-vdW-DF2's lattice (a = 3.226, c = 7.858 Å), and is 8.4 Å thick, with its lowest 57% of atoms held and Si outermost. In rev-vdW-DF2 it had the lowest surface energy of 19 endings of 9 low-index faces that aren't polar, each in its smallest cell, at chemical potentials midway between those of the film's equilibria with its two neighbouring solids. In rev-vdW-DF2's tests of this slab with Cl, CO and an adatom, a finer k-mesh than the energies' moved an energy of adsorption by up to 0.005 eV (0.3%), a wider cell (where the site was the same) by 0.04 eV (2.4%), and more held layers by 0.09 eV (5.5%), where the percentages are of those energies' mean size. Its outer atoms shift off their symmetric places, in patterns that lie within 0.02 eV a cell of one another. The film is taken to be this form of the crystal, though it may grow in another, or be amorphous.", "method": "Plane-wave PAW DFT in our DFT code. rev-vdW-DF2 made the structures and vibrations, from starts that learned potentials proposed, and r²SCAN+rVV10, optB88-vdW and RPBE are single points on those structures. optB88-vdW is close kin to rev-vdW-DF2, so their agreement shows little, and RPBE has no dispersion, so it binds large fragments too weakly. A star marks what is adsorbed. Each fragment is alone in its cell on a clean face, where a film that grows is crowded and rough. Energies are electronic, with no zero-point energy unless they say so. The slab is W24Si60, with its lowest 48 atoms held, in a cell of 1.24 nm² by 25 Å, with a dipole correction. Its k-mesh is 2×2 shifted for structures and 3×3 for energies, which are extrapolated from a Gaussian smearing of 0.2 eV. Each energy had a search for lower electronic states. rev-vdW-DF2's also tested for a magnet, and the other methods have spin only where it found one. Wavenumbers are with the slab held still, so by the reduced mass the stretch of a bond to one of its atoms is too low, by up to about half where that atom is much the lighter. Reactants and products are each at their lowest found, and apart, from runs that aren't among those timed here. For a metal complex that any cycle doses, a whole silane, H2, O2, O3 and N2O, that is only among the forms in which it lands from the gas. Atoms count as bonded within 1.22 times the sum of their covalent radii plus 0.1 Å, and hollows of different stacking aren't told apart.", "search": "The learned potential PET-MAD began 36 scans and 80 guesses with the bonds half made, and refined the lowest, which it also tried at 24 other places. Another learned potential climbed from 32 copies of the lowest tops. DFT tried 2 of the lowest paths, and a lower one may exist. Moves between sites and conformers are taken to be faster than the step. One calculator jumped between all these structures, which is the likely cause of any warning on its trajectory's energy.", "known_errors": ["Against 15 barriers of small molecules on Ru, Rh, Ir and NiAl, derived from measurements (three are those of functionals that match molecular beams, one of them RPBE), the mean absolute error was 0.41 eV (46% of the mean size) in rev-vdW-DF2, 0.50 (55%) in r²SCAN+rVV10, 0.35 (39%) in optB88-vdW and 0.16 (18%) in RPBE. On average rev-vdW-DF2 put the 7 from the gas 0.56 eV (77%) too low, the 5 splittings on the surface 0.29 eV (31%) too low and the 3 recombinations 0.28 eV (22%) too high. In rev-vdW-DF2, 29 differences between them of over 0.2 eV (0.87 on average) were 58% off, and 86% had the right sign. So rev-vdW-DF2 missed our pass mark (0.2 eV and 25%, with differences under 50% off and 85% right in sign). RPBE met it. Trends between faces are barely tested. No measured case had a halogen, a precursor or a large ligand, or was on Mo or a silicide.", "In all 26 whole reactions that were checked against tabulated enthalpies (of metal halides, carbonyls and RuO₄), all four methods put the way from the gaseous precursor to the film too far uphill, by a mean 1.6 to 1.9 eV a molecule (47% to 57% of the mean size). Their spread doesn't show this error, and how it's shared among the steps is unknown.", "A random 162 steps were searched again on PET-MAD alone, about three times as hard and from another seed. In rev-vdW-DF2 its top was over 0.1 eV lower (about 14% of a typical barrier) in 24, and that much higher in 11. Only 10 of the lower ones were converged saddles that lead to the products, and those were at most 0.5 eV lower.", "As a test of the program alone, VASP made r²SCAN+rVV10 single points on the same structures for 1099 steps of smaller fragments without spin. Its barriers differed from our DFT code's by a mean 0.004 eV (0.6% of their mean size), and by at most 0.03."], "outcome": "The top is a saddle that was converged on DFT's forces, with a negative curvature along its mode. DFT relaxations from its two sides gave the structures before and after it. Those could stop at 0.05 eV/Å, so either may be a shelf and no true minimum.", "top_above_the_reactants_eV": {"rev-vdW-DF2": 0.18, "r²SCAN+rVV10": 0.09, "optB88-vdW": 0.27, "RPBE": 0.34, "range": "0.25 eV, 114% of their mean size (0.18 eV without RPBE)"}, "reaction_energy_eV": {"rev-vdW-DF2": 0.66, "r²SCAN+rVV10": 1.0, "optB88-vdW": 0.66, "RPBE": 0.72, "range": "0.34 eV, 45% of their mean size (0.34 eV without RPBE)", "signs": "agree"}, "rates": {"about": "By transition-state theory, at kT/h over the highest in free energy of the top and the two sides, with no tunnelling, diffusion or count of equivalent paths. Where two fragments meet, a constant is per site, and is to be multiplied by both coverages. The adsorbate's atoms vibrate harmonically on a rigid slab, with imaginary modes and those under 50 cm⁻¹ raised to that, which understates the entropy of what is loosely bound.", "°C": [200, 300, 400], "backward": "In every method its free energy only falls, so it's at the theory's ceiling of kT/h, about 1e13 per s."}, "in_rev-vdW-DF2": {"apart": {"WBr5*": "W to 2 Si and 1 W; Br to 1 Si (×4)", "SiH3*": "Si to 1 Si", "WBr4*": "W to 3 Si and 1 W; Br to 1 Si (×2)", "SiH3Br*": "no bond to the slab"}, "along_the_path": {"before": {"eV_against_the_top_on_the_structures_mesh": -0.04, "parting_W1–Br6_Å": 2.82, "forming_Br6–Si7_Å": 3.88, "bonded": "W to 2 Si and 1 W; Br to 1 Si (×4); Si to 1 Si and 1 W; H to 1 Si"}, "top": {"eV_against_the_top_on_the_structures_mesh": 0.0, "parting_W1–Br6_Å": 3.35, "forming_Br6–Si7_Å": 3.49, "bonded": "W to 2 Si and 1 W; Br to 1 Si (×4); Si to 1 Si and 1 W; H to 1 Si"}, "after": {"eV_against_the_top_on_the_structures_mesh": -0.5, "parting_W1–Br6_Å": 5.12, "forming_Br6–Si7_Å": 2.51, "bonded": "W to 2 Si and 1 W; Br to 1 Si (×2); Si to 1 Si and 1 W; H to 1 Si"}}, "at_the_top": {"bonds_to_the_slab_Å": {"W1–Si(s)": [2.48, 2.54], "W1–W(s)": [3.27], "Br2–Si(s)": [2.56], "Br3–Si(s)": [2.35], "Br4–Si(s)": [2.59], "Br6–Si(s)": [2.34], "Si7–Si(s)": [2.46], "Si7–W(s)": [2.53], "H8–Si(s)": [1.64]}, "own_bonds_Å": {"W1–Br2": 2.59, "W1–Br3": 2.76, "W1–Br4": 2.61, "W1–Br5": 2.56, "Si7–H8": 1.78, "Si7–H9": 1.5, "Si7–H10": 1.5}, "bader_charge_e": -1.75, "bader_charges_e": {"W1": 1.0, "Br2": -0.42, "Br3": -0.53, "Br4": -0.42, "Br5": -0.46, "Br6": -0.57, "Si7": 1.59}, "work_function_eV": {"clean": 4.63, "with_it": 5.21}, "d_band_centre_of_the_bonded_atoms_when_clean_eV": -0.31, "moment_of_the_cell_μB": 1.01, "largest_move_of_a_slab_atom_Å": 0.5, "wavenumbers_cm-1": "38i 35 44 48 51 60 72 86 93 97 104 115 122 142 164 172 179 197 202 211 303 387 508 563 720 899 1029 1512 2111 2133", "structure_Å": "W1 0.00 0.00 1.75; Br2 2.45 -0.36 2.51; Br3 -0.59 -2.64 2.29; Br4 -0.36 2.53 2.27; Br5 -0.41 -0.08 4.27; Br6 -3.30 -0.09 2.29; Si7 -6.21 -1.80 1.39; H8 -7.70 -2.76 1.58; H9 -5.44 -2.88 2.09; H10 -6.73 -0.84 2.41; W(s) 0.33 -1.37 -1.20; Si(s) -0.67 0.94 -0.45; Si(s) 1.92 0.37 0.12; Si(s) -0.93 -3.16 0.02; Si(s) -1.18 3.45 0.00; Si(s) -3.96 0.05 0.05; W(s) -6.08 -1.36 -1.09; Si(s) -7.94 -2.79 -0.05"}}, "notes": ["SiH3Br* is taken as it lands from the gas, with no full bond from its Si to the slab. A form with one may be much lower, and may be the one in which it lands on another face.", "Past the top further bonds part, to give WBr4* + SiH2Br* + H*, so the path doesn't end at the equation's products, and any backward rate follows only from detailed balance. ", "In rev-vdW-DF2, r²SCAN+rVV10, optB88-vdW, RPBE the top lies below the reactants or the products, so the barrier is only the rise to the higher of those."], "doubts": ["Some of these results are doubtful; see the notes after them."], "notes_on_the_results": {"doubts": ["WBr4* moves distant atoms of the slab by up to 0.45 Å, so its energy may include a change of the face itself."]}, "run_times": ["a search for a fragment's poses with the learned potential PET-MAD (90 atoms): 1,563 s on 16 vCPUs (Intel Xeon).", "a search for a step's saddles with the learned potential PET-MAD (94 atoms): 3,080 s on 16 vCPUs (AMD EPYC).", "rev-vdW-DF2 search for a saddle and its ends in our DFT code, with the learned potential PET-MAD choosing the steps, 2 runs (94 atoms): 582 to 1,474 s each on 16 vCPUs (Intel Xeon).", "rev-vdW-DF2 relaxation of a slab in our DFT code (84 atoms): 26 s on 16 vCPUs (AMD EPYC).", "rev-vdW-DF2 single point on a slab in our DFT code, with a search for lower electronic states, 3 runs (84 to 94 atoms): 16 to 719 s each on 16 vCPUs (AMD EPYC, Intel Xeon).", "r²SCAN+rVV10 single point on a slab in our DFT code, with a search for lower electronic states, 2 runs (84 to 94 atoms): 82 to 646 s each on 16 vCPUs (AMD EPYC).", "optB88-vdW single point on a slab in our DFT code, with a search for lower electronic states, 2 runs (84 to 94 atoms): 29 to 162 s each on 16 vCPUs (AMD EPYC).", "RPBE single point on a slab in our DFT code, with a search for lower electronic states, 2 runs (84 to 94 atoms): 19 to 507 s each on 16 vCPUs (AMD EPYC, Intel Xeon).", "searches for saddles and their ends with a learned potential, and not DFT (94 atoms): 29 s on one shared H100.", "rev-vdW-DF2 force constants of an adsorbate by finite differences in our DFT code, 2 runs (94 atoms): 813 to 1,334 s each on 16 vCPUs (Intel Xeon)."]}